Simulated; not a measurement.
{"formula": "TbAl3(BO3)4", "space_group": "R32", "property": "refractive index and optical absorption", "method": {"name": "r²SCAN by independent particles, moved to HSE06's gap, without excitons, local fields, phonons or spin–orbit coupling", "program": "our DFT code"}, "notes": ["The 4f electrons of Tb are held in the core, so every transition from or to them is missing, and the real crystal can absorb light below these onsets.", "The onsets share the error of HSE06's gap. In our tests on 19 crystals other than halides to which it gave over 6 eV, HSE06 missed the measured gap, mostly an edge of absorption, by 0.65 eV on average, and was usually too narrow.", "Coordinates of k are in the reciprocal axes of the conventional cell.", "The remaining notes are on the crystal's structure and ground state.", "Tb is calculated as trivalent, with its 4f electrons held in the core, so their moment and levels are left out. Its PAW file is pslibrary's, regenerated with an added f projector that was set by agreement with VASP.", "Tb's filled 4f level can really lie above the anions' bands, and narrow the gap greatly.", "The gap in r²SCAN is usually too narrow, unless a real 4f level lies inside it."], "values": {"refractive_index_at_long_wavelengths": 1.72, "electronic_permittivity": 2.95, "refractive_index_at_589_nm": 1.73, "refractive_index_at_589_nm_by_polarisation": {"across c": 1.75, "along c": 1.69}, "birefringence_at_long_wavelengths": 0.059, "birefringence_at_589_nm": 0.061, "abbe_number": 79, "onset_of_direct_absorption_at_1_per_μm_eV": 7.5, "onset_above_band_gap_eV": 0.07, "onset_of_direct_absorption_at_10_per_μm_eV": 8.17, "direct_absorption_at_589_nm_per_μm": 0, "efficiency_of_an_ideal_solar_cell_0.5_μm_thick_by_direct_absorption_percent": 0.0}, "structure": {"cell": {"a": 9.291, "c": 7.231}, "sites": [["Tb", "3a", 0, 0, 0], ["Al", "9d", 0.5558, 0, 0], ["B", "3b", 0, 0, 0.5], ["B", "9e", 0.4428, 0, 0.5], ["O", "9e", 0.5912, 0, 0.5], ["O", "9e", 0.8512, 0, 0.5], ["O", "18f", 0.0332, 0.2175, 0.1885]], "relaxed_in": "r²SCAN", "starting_structure": "a measured one from the Crystallography Open Database"}, "ground_state": {"method": "r²SCAN", "program": "our DFT code", "energy_above_hull_meV_per_atom": 0, "magnetic_order_without_4f_moments": "none"}, "notes_on_the_results": {"notes": ["Every transition is moved up by 1.23 eV, which makes the least direct gap 7.48 eV, as in HSE06. The band gap in HSE06 is 7.43 eV, and without phonons nothing is absorbed between the two.", "The transition across r²SCAN's least direct gap, at a point near k = (0.14, 0, 0.57), is weak: its Kane energy 2|p|²/m is 0.03 eV, as a mean over polarisations (0.03 across c and 0.04 along c). The first transition at that point whose mean Kane energy is 1 eV or more lies 1.59 eV higher.", "Some polarisation reaches 1 per μm at 7.49 eV, and at 7.66 eV all of them do, a spread of 0.16 eV. By axis, it is first reached at 7.49 eV across c and 7.66 eV along c.", "Up to 14 eV, the mean ε₂, smoothed, has a peak of 4.2 at 10.7 eV."], "on_the_method": {"known_error": "We have no test with 4f electrons held in the core, and in our tests on 54 other crystals with direct gaps over 1.2 eV, it missed the refractive index measured below the gap by 3% on average."}}, "run_times": {"this_property": ["Our DFT code, HSE06 single point with band energies (20 atoms, 28 k-points, bands at 5 k-points): 39 s on 16 vCPUs (AMD EPYC).", "Our DFT code, r²SCAN single point with independent-particle optics, 2 runs (20 atoms, 100 k-points): 17 s (1 k-point for the optics, 40 empty bands) and 2.2 min (54 empty bands) on 4 vCPUs (AMD EPYC).", "Together these used 20 vCPU-minutes."]}}